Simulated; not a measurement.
{"formula": "YCuS2", "space_group": "P-42_1m", "property": "refractive index and optical absorption", "method": {"name": "r²SCAN by independent particles, moved to HSE06's gap, without excitons, local fields, phonons or spin–orbit coupling", "program": "dft", "known_error": "In our tests on 54 crystals with direct gaps over 1.2 eV, it missed the refractive index measured below the gap by 3% on average, while Abbe numbers were about a quarter too high, and absorption near the edge was often only half the measured."}, "notes": ["The onsets share the error of HSE06's gap. In our tests on 80 compounds of Cu or Ag, HSE06 missed the measured gap by 0.35 eV on average, and was usually too narrow.", "The remaining notes are on the crystal's structure and ground state.", "r²SCAN puts Cu's and Ag's filled d levels too high, so such a compound's gap is typically 0.6 to 1.1 eV too narrow, and can close."], "caution": "The crystal's structure or ground state is in some doubt; see the notes after the results.", "structure": {"cell": {"a": 6.247, "c": 4.205}, "sites": [["Y", "2c", 0, 0.5, 0.2781], ["Cu", "2a", 0, 0, 0], ["S", "4e", 0.1999, 0.6999, 0.7779]], "relaxed_in": "r²SCAN", "starting_structure": "a calculated one from the Alexandria database"}, "values": {"refractive_index_at_long_wavelengths": 2.58, "electronic_permittivity": 6.68, "refractive_index_at_589_nm": 2.81, "refractive_index_at_589_nm_by_polarisation": {"across c": 2.87, "along c": 2.68}, "birefringence_at_long_wavelengths": 0.147, "birefringence_at_589_nm": 0.184, "abbe_number": null, "onset_of_direct_absorption_at_1_per_μm_eV": 2.57, "onset_above_band_gap_eV": 0.27, "onset_of_direct_absorption_at_10_per_μm_eV": 3.08, "direct_absorption_at_589_nm_per_μm": 0, "efficiency_of_an_ideal_solar_cell_0.5_μm_thick_by_direct_absorption_percent": 9.3}, "ground_state": {"method": "r²SCAN", "program": "dft", "energy_above_hull_meV_per_atom": 46, "magnetic_order": "none"}, "notes_on_the_results": {"notes": ["Every transition is moved up by 0.85 eV, which makes the least direct gap 2.31 eV, as in HSE06. That is also its band gap.", "The transition across r²SCAN's least direct gap, at Γ, is forbidden or nearly so: its Kane energy 2|p|²/m is under 0.01 eV. The first transition at that point whose mean Kane energy is 1 eV or more lies 0.24 eV higher.", "Some polarisation reaches 1 per μm at 2.54 eV, and at 2.73 eV all of them do, a spread of 0.19 eV. By axis, it is first reached at 2.73 eV across c and 2.54 eV along c.", "Up to 9 eV, the mean ε₂, smoothed by 0.1 eV, has peaks of 7.8 at 4.4 eV and 7.8 at 7.0 eV.", "The mean index rises by 0.2730 from 656 to 486 nm, for an Abbe number of 6.6, which doesn't count, since the crystal absorbs at or near those wavelengths.", "Sunlight (AM1.5G) offers 8.8 mA/cm² above the band gap of 2.31 eV, of which a film 500 nm thick on a mirror, with no reflection at its front, absorbs 5.1. With only the radiative loss of a perfect absorber with that gap, a film's efficiency would be 9.3%.", "The remaining notes are on the crystal's structure and ground state.", "The crystal lies 46 meV per atom above another structure of this formula, one from the Materials Project in space group Pnma."]}, "run_times": {"this_property": ["HSE06 single point with band energies (8 atoms, 108 k-points, bands at 7 k-points): 27 s on 16 vCPUs (Intel Xeon).", "r²SCAN single point with independent-particle optics (8 atoms, 175 k-points, 84 bands, k·p interpolation between the k-points): 59 s on 4 vCPUs (Intel Xeon).", "r²SCAN single point with independent-particle optics (8 atoms, 175 k-points, 1 k-point for the optics, 22 empty bands): 12 s on 4 vCPUs (Intel Xeon).", "Together these used 12 vCPU-minutes."]}}